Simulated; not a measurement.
{"formula": "NpTeCl", "space_group": "Pmmn", "property": "band gap", "method": {"name": "HSE06, without phonons or spin–orbit coupling", "program": "dft", "known_error": "We have no test on such magnets, and in our tests on four magnetic dioxides of actinides HSE06 missed the measured gap by 0.3 eV on average."}, "notes": ["Whether the gap is direct is judged in the zone of the magnetic cell, which is twice as large as the crystal's primitive cell and folds its bands.", "Spin–orbit coupling, which is left out, splits a partly filled f shell, and may change this gap markedly.", "The remaining notes are on the crystal's structure and ground state.", "A partly filled 5f shell has several states in r²SCAN, and a calculation can end in one that is up to 0.1 eV per atom above the lowest, with another gap and another ranking of the magnetic orders.", "The ground state's moments on neptunium are the spins alone, without the orbital moments that spin–orbit coupling brings. The real moments on neptunium, and their order, may be quite different, or they may vanish.", "r²SCAN puts the filled 5f levels of neptunium too high and the empty ones too low, so the real gap may be much wider than r²SCAN's.", "r²SCAN+rVV10 can choose the wrong magnetic order, or give one to a crystal that really has none."], "caution": "The crystal's structure or ground state is in some doubt; see the notes after the results.", "values": {"band_gap_eV": 2.07, "gap_type": "indirect", "least_direct_gap_eV": 2.17, "band_gap_with_spin_orbit_eV": null}, "structure": {"origin_choice": 2, "cell": {"a": 4.348, "b": 6.209, "c": 7.858}, "sites": [["Np", "2a", 0.25, 0.25, 0.1697], ["Te", "2b", 0.25, 0.75, 0.1239], ["Cl", "2b", 0.25, 0.75, 0.6138]], "relaxed_in": "r²SCAN+rVV10", "starting_structure": "a guess, made by putting other elements into a structure that a learned potential had relaxed, and scaling its cell"}, "ground_state": {"method": "r²SCAN+rVV10", "program": "dft", "energy_above_hull_meV_per_atom": 97, "band_gap_eV": 1.18, "band_gap_with_spin_orbit_eV": 1.0, "magnetic_order": "antiferromagnetic", "kind_of_order_is_decided_in_this_method": false}, "notes_on_the_results": {"notes": ["HSE06 with spin–orbit coupling isn't set up here for magnets. The change that the coupling makes in r²SCAN+rVV10 would leave a gap of 1.90 eV, but what it does to this partly filled shell there needn't hold in HSE06.", "The remaining notes are on the crystal's structure and ground state.", "The crystal's relaxation moved far from the starting structure.", "In its magnetic order, a distortion strains the crystal by up to 0.5% and shifts atoms by up to 0.02 Å, which is averaged out in the structure that is given.", "Its orders lie further apart than couplings of spins could put them, mostly by their fillings of the 5f orbitals, so the order is in doubt."]}, "run_times": {"this_property": ["HSE06 single point with band energies, 2 runs (12 atoms, 16 k-points, bands at 2 k-points, spin-polarised): 7.1 to 18 min each on 16 vCPUs (Intel Xeon).", "PBEsol+U single point, 2 runs (12 atoms, 8 k-points, spin-polarised): 25 s to 3.2 min each on 4 vCPUs (Intel Xeon).", "PBEsol+U search for the lowest filling of the orbitals (12 atoms, 8 k-points, spin-polarised, light settings): 3.8 min on 4 vCPUs (Intel Xeon).", "Together these used 7.1 vCPU-hours."]}}